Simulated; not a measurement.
{"formula": "Nb2Ni2Sn", "space_group": "P4_2/mnm", "property": "relaxed structure and formation energy", "method": {"name": "r²SCAN", "program": "dft", "known_error": "On magnetic metals in our tests, it missed measured formation enthalpies by 0.08 eV per atom and volumes by 2% on average. Its competing phases and elements may have used any of our builds. Put on one zero, their energies agreed within 0.13 meV per atom in nine of ten, but about one magnetic run in fifty ended in another state."}, "notes": ["A learned potential took the relaxation's first steps, and DFT finished it. No distortion of lower symmetry was looked for, except any that an order of spins or orbitals brings, so the crystal may be unstable against one.", "The values with spin–orbit coupling rest on a further run, with no atom moved and the spins started along c. All the others leave it out.", "The hull is built from a list of measured and predicted phases of these elements, in the same method. Most of those were relaxed by a learned potential and then loosely by DFT, which in a few left the potential's cell as it was.", "In our tests the cohesive energies of 22 transition metals missed by 0.4 eV per atom on average, and a compound carries its elements' errors in proportion.", "The states at the Fermi level are averaged over about 0.1 eV.", "A label such as Nb1 counts that element's sites, in the structure's order.", "The formation energy is relative to bcc Nb, ferromagnetic fcc Ni and grey Sn.", "Our list of phases has no other structure of this formula, so none was compared.", "r²SCAN puts grey tin, the reference for Sn, about 0.1 eV per atom too far below white tin, the metal (against the real difference in Mehl et al., arXiv:2010.07168). So a metal's formation energy can be about 0.1 eV too high for each Sn atom, as our fit to measured intermetallics also finds, with a wide scatter. That changes its energy above the hull only where elemental Sn is a competing phase."], "caution": "Some of these results are doubtful; see the notes after them.", "values": {"formation_energy_eV_per_atom": -0.255, "energy_above_hull_meV_per_atom": 17, "cohesive_energy_eV_per_atom": 5.34, "band_gap_eV": 0.0, "states_at_fermi_level_per_eV_per_atom": 0.76, "unenhanced_sommerfeld_coefficient_mJ_per_K2_per_mol_of_atoms": 1.79, "density_g_per_cm3": 9.15, "volume_Å3_per_atom": 15.31, "magnetic_order": "ferromagnetic", "kind_of_order_is_decided_in_this_method": false, "net_moment_μB_per_formula_unit": 0.38, "formation_energy_with_spin_orbit_eV_per_atom": -0.255, "band_gap_with_spin_orbit_eV": 0.0, "states_at_fermi_level_with_spin_orbit_per_eV_per_atom": 0.77, "dimensions_of_bonding": 3, "is_polar": false, "nearest_neighbours_Å": {"Ni–Ni": 2.44, "Nb–Ni": 2.58, "Ni–Sn": 2.72}, "neighbours": {"Nb1": "6 Ni (2 at 2.58 and 4 at 2.72 Å), 5 Nb (1 at 2.73, 2 at 3.24 and 2 at 3.31 Å) and 4 Sn at 3.10 Å", "Nb2": "6 Ni (4 at 2.59 and 2 at 2.64 Å), 4 Sn at 2.96 Å and 4 Nb (2 at 3.24 and 2 at 3.31 Å)", "Ni": "2 Ni at 2.44 and 2.53 Å, 6 Nb at 2.58 to 2.72 Å and 2 Sn at 2.72 Å", "Sn": "4 Ni at 2.72 Å, 8 Nb (4 at 2.96 and 4 at 3.10 Å) and 2 Sn at 3.27 Å"}, "lowest_mixture_of_other_formulas": [{"formula": "Nb4Ni5Sn5", "space_group": "I-4", "share_of_atoms": 0.368, "formation_energy_eV_per_atom": -0.295, "structure_is_from": "OQMD"}, {"formula": "NbNi3", "space_group": "Pmmn", "share_of_atoms": 0.358, "formation_energy_eV_per_atom": -0.281, "structure_is_from": "the Materials Project"}, {"formula": "Nb3Sn", "space_group": "Pm-3n", "share_of_atoms": 0.274, "formation_energy_eV_per_atom": -0.226, "structure_is_from": "the Materials Project"}], "energy_above_that_mixture_meV_per_atom": 17}, "structure": {"cell": {"a": 6.842, "c": 6.54}, "sites": [["Nb", "4f", 0.1413, 0.1413, 0], ["Nb", "4g", 0.3032, 0.6968, 0], ["Ni", "8j", 0.3739, 0.3739, 0.1937], ["Sn", "4d", 0, 0.5, 0.25]], "relaxed_in": "r²SCAN", "before_relaxation": {"source": "a guess, made by putting other elements into another crystal's structure, and relaxing or resizing it with learned potentials", "space_group": "P4_2/mnm", "cell": {"a": 6.849, "c": 6.565}, "sites": [["Nb", "4f", 0.1422, 0.1422, 0], ["Nb", "4g", 0.3029, 0.6971, 0], ["Ni", "8j", 0.3744, 0.3744, 0.1934], ["Sn", "4d", 0, 0.5, 0.25]]}}, "notes_on_the_results": {"notes": ["The relaxed crystal is itself among the listed phases, one built by analogy with a form of Zr₂Ni₂Sn.", "The magnetic order is undecided, since the lowest states are too close to rank with confidence. DFT often gives a metal weak moments that the real one lacks, so this one's may not be real."]}, "run_times": {"relaxation_and_ground_state": ["The learned potential PET-OMat, first guess at the structure, which DFT may not use (20 atoms): 9 s on 4 vCPUs (AMD EPYC).", "r²SCAN single point, 4 runs (20 atoms): from 28 s (108 k-points, light settings) to 47 s (108 k-points, spin-polarised, light settings) on 4 vCPUs (Intel Xeon), summing to 2.4 min.", "r²SCAN single point, 9 runs: from 8 s (20 atoms, 128 k-points, spin-polarised, light settings) to 44 s (20 atoms, 108 k-points, spin-polarised, light settings) on 16 vCPUs, summing to 3.2 min.", "r²SCAN relaxation, 2 runs (20 atoms, 128 k-points): 15 s (4 steps) and 55 s (spin-polarised, 5 steps) on 16 vCPUs (Intel Xeon).", "r²SCAN single point with band energies (20 atoms, 288 k-points, bands at 98 k-points, spin-polarised): 39 s on 16 vCPUs (AMD EPYC).", "r²SCAN single point with density of states (20 atoms, 54 k-points, 432-point k-mesh for the density of states, spin-polarised): 16 s on 16 vCPUs (AMD EPYC).", "r²SCAN+SOC single point with density of states (20 atoms, 54 k-points, 432-point k-mesh for the density of states): 1.9 min on 16 vCPUs (Intel Xeon).", "Together these used 2.1 vCPU-hours."]}}